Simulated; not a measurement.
{"conductor": "Cu (fcc)", "boundary": "Σ13 (431)[-111] symmetric tilt boundary", "disorientation_deg": 27.8, "guest": "Mg", "series": ["The resistance that guests add to the Σ13 (431)[-111] symmetric tilt boundary of Cu (fcc)", "The resistance that Mg adds to conductors' grain boundaries"], "method": "Landauer transmission at zero bias between two semi-infinite perfect crystals, from plane-wave PAW DFT in our DFT code, in r²SCAN, PBEsol and LAK (the meta-GGA of Lebeda, Aschebrock and Kümmel), all on one structure. The junction's potential comes from a slab of 138 atoms, with about 15 Å or more of each crystal, k-points that span 38 Å or more, a Gaussian smearing of 0.1 eV and no search for lower electronic states. Each crystal's potential comes from a bulk run of its own. The plane waves fade out smoothly around 450 eV in r²SCAN, 360 eV in PBEsol and 570 eV in LAK. The conductance per area, G, is averaged over the electrons' energies at 300 K, with the atoms at rest, and is summed over 960 inequivalent k-points in r²SCAN, which the program refined. With G₁ and G₂ the perfect crystals' ballistic conductances, the specific resistance is 1/G − (1/G₁ + 1/G₂)/2, a formula that takes the arriving electrons' directions to be randomised. 1 fΩ m² is 10⁻¹⁵ Ω m². Those sizes and methods are of the cell with 3.07 guests per nm². The clean boundary has the same cutoffs, in its own repeat.", "structure_found_by": "The clean boundary is flat, ordered and at 0 K. 692 trials on interatomic potentials, ranked by the learned potential PET-MAD, proposed its forms. r²SCAN relaxed the best in a periodic bicrystal, whose boundaries are about 12 Å apart, and this is the lowest that ended soundly, or the simplest that ties with it. It was then set between two perfect crystals at r²SCAN's lattice, which were held at the offset of that bicrystal's grains, and r²SCAN relaxed the 19 Å between them again, in a slab with about 7 Å or more of each. At 1.02 guests per nm², a learned potential proposed the guest's sites, r²SCAN relaxed 7 of them, and the lowest sound one was taken. Each denser cell starts from that site in a smaller repeat, with no new search, so it needn't be the lowest form at its coverage, and whether it would form wasn't calculated. Every cell was relaxed as a bicrystal with guests at one of its two boundaries, whose grains could part and slide, and then between perfect crystals as the clean one was. The guests are an ordered array, and not a random one. The dilute guest had no moment over 0.1 μB, so no cell has spin.", "tests": "On 15 ordered grain boundaries in 11 conductors, 25 Å of each crystal in the slab changed the resistance by at most 0.5%. Relaxing a region about 10 Å thicker around each of those boundaries changed its resistance by at most 2%. As a second code, SIESTA with TBtrans repeated 200 of our smaller ordered boundaries in PBEsol, on the same structures and by the same formula. Of those, 95 had a guest, and 183 were drawn at random. It gave no result on 2 more. Our DFT code's whole resistance differed from SIESTA's by a median 1.3%, and by at most 20%. In seven null tests, in which the guest was the host's own atom in a shaken supercell, the resistance came within 1.5% of the clean boundary's, and our margin for a real change is twice that. Without the refined run, what the guests add in the main method moved by a median 0.2% of the clean boundary's resistance, and by at most 3%, in 51 cells of 19 cases. A null test at copper's coherent twin was then 3.6% off, so without that run the margin is 7% at a boundary that reflects under a tenth.", "lab_check": "We found no usable measurement of what a known amount of an impurity adds to a boundary's resistance. On elemental metals' clean boundaries this method missed its lab check, as in earlier studies, since real polycrystals resisted up to several times as much.", "the_dilute_site": {"about": "In r²SCAN, PBEsol and RPBE, on r²SCAN's structures, scaled to each method's lattice, at a fixed length and at 0 K. A negative energy favours the boundary over the guest's lowest site in the bulk. In 20 tests, twice the area moved such an energy by about 0.04 eV on average (3 to 6% of the mean size), and by 0.2 eV at most. The lab check above isn't of these energies.", "sort": "in place of Cu", "distance_from_the_boundary's_plane_A": 0.01, "segregation_energy_eV": {"r²SCAN": -0.76, "PBEsol": -0.79, "RPBE": -0.64}}, "by_coverage": [{"guests_per_nm2": 1.02, "guests'_spacing_along_their_rows_and_between_those_A": [9.8, 10.0], "doubts": ["Some of these results are doubtful; see the notes after them."], "results": {"r²SCAN": {"specific_resistance_fOhm_m2": 0.139, "conductance_per_fOhm_m2": 0.9968, "perfect_crystal's_ballistic_conductance_per_fOhm_m2": 1.16, "percent_of_channels_reflected": 13.8, "program's_estimate_of_the_k_sum's_error_in_the_conductance_percent": 0.5}, "PBEsol": {"specific_resistance_fOhm_m2": 0.138, "conductance_per_fOhm_m2": 0.9984, "perfect_crystal's_ballistic_conductance_per_fOhm_m2": 1.16, "percent_of_channels_reflected": 13.8, "program's_estimate_of_the_k_sum's_error_in_the_conductance_percent": 0.5}, "LAK": {"specific_resistance_fOhm_m2": 0.142, "conductance_per_fOhm_m2": 0.9912, "perfect_crystal's_ballistic_conductance_per_fOhm_m2": 1.15, "percent_of_channels_reflected": 14.1, "program's_estimate_of_the_k_sum's_error_in_the_conductance_percent": 0.5}}, "clean_boundary's_specific_resistance_fOhm_m2": {"r²SCAN": 0.141, "PBEsol": 0.141, "LAK": 0.146}, "added_resistance_fOhm_m2": {"r²SCAN": -0.003, "PBEsol": -0.003, "LAK": -0.004}, "added_as_percent_of_the_clean": {"r²SCAN": -2, "PBEsol": -2, "LAK": -3}, "agreement": "The change is within our margin of 3% in every method.", "in_r²SCAN": {"guest's_neighbours_within_1.25_times_its_shortest_bonds_A": {"Cu": [2.59, 2.59, 2.65, 2.65, 2.69, 2.7, 2.71, 2.71, 2.72, 3.11, 3.12, 3.12, 3.12, 3.21, 3.21]}, "widening_over_the_clean_boundary_A": 0.05, "grains'_slide_from_the_start_A": 0.0, "largest_change_in_a_distance_under_3.5_A_from_the_start_A": 0.03, "guest's_Bader_charge_e": 1.59}, "notes_on_the_results": {"doubts": ["In r²SCAN and PBEsol and LAK this cell or the clean one lacks the second, refined self-consistent run, so their difference is less sure."]}}, {"guests_per_nm2": 3.07, "guests'_spacing_along_their_rows_and_between_those_A": [5.7, 5.8], "doubts": ["Some of these results are doubtful; see the notes after them."], "results": {"r²SCAN": {"specific_resistance_fOhm_m2": 0.142, "conductance_per_fOhm_m2": 0.9928, "perfect_crystal's_ballistic_conductance_per_fOhm_m2": 1.16, "percent_of_channels_reflected": 14.1, "program's_estimate_of_the_k_sum's_error_in_the_conductance_percent": 0.6}, "PBEsol": {"specific_resistance_fOhm_m2": 0.141, "conductance_per_fOhm_m2": 0.9949, "perfect_crystal's_ballistic_conductance_per_fOhm_m2": 1.16, "percent_of_channels_reflected": 14.1, "program's_estimate_of_the_k_sum's_error_in_the_conductance_percent": 0.6}, "LAK": {"specific_resistance_fOhm_m2": 0.146, "conductance_per_fOhm_m2": 0.9881, "perfect_crystal's_ballistic_conductance_per_fOhm_m2": 1.15, "percent_of_channels_reflected": 14.4, "program's_estimate_of_the_k_sum's_error_in_the_conductance_percent": 0.6}}, "clean_boundary's_specific_resistance_fOhm_m2": {"r²SCAN": 0.141, "PBEsol": 0.141, "LAK": 0.146}, "added_resistance_fOhm_m2": {"r²SCAN": 0.001, "PBEsol": 0.001, "LAK": -0.001}, "added_as_percent_of_the_clean": {"r²SCAN": 1, "PBEsol": 0, "LAK": 0}, "agreement": "The change is within our margin of 3% in every method.", "in_r²SCAN": {"guest's_neighbours_within_1.25_times_its_shortest_bonds_A": {"Cu": [2.6, 2.62, 2.65, 2.65, 2.68, 2.69, 2.7, 2.73, 2.73, 3.14, 3.14, 3.17, 3.18, 3.19, 3.19, 3.2]}, "widening_over_the_clean_boundary_A": 0.13, "grains'_slide_from_the_start_A": 0.01, "largest_change_in_a_distance_under_3.5_A_from_the_start_A": 0.11, "guest's_Bader_charge_e": 1.59}, "notes_on_the_results": {"doubts": ["In r²SCAN and PBEsol and LAK this cell or the clean one lacks the second, refined self-consistent run, so their difference is less sure."]}}], "the_boundary": {"about": "In r²SCAN, for the clean boundary in the periodic bicrystal. A bond joins atoms within 3.05 Å. An atom is disturbed if its neighbours lie, as a root mean square, over a tenth of the shortest bond from their places in either grain.", "lattice_constants_A": [3.576, 3.576, 3.576], "energy_J_m2": 0.94, "excess_volume_A3_per_A2": 0.28, "repeat's_area_A2": 32.6, "the_boundary's_plane_is": "a mirror", "disturbed_atoms_per_nm2": 36.8, "net_bonds_missing_per_nm2": 24.5, "shortest_distances_A": {"bicrystal": {"Cu–Cu": 2.29}, "bulk": {"Cu–Cu": 2.53}}}, "structure_at_3.07_guests_per_nm2": {"guest's_place_among_the_atoms_between_counted_from_0": 26, "repeat_in_the_plane_A": [[6.1932, 0.0, 0.0], [2.0644, 5.2632, 0.0]], "lower_crystal": {"fills_the_heights_below_A": 2.951, "vectors_A": [[2.0644, 5.2632, 0.0], [-6.1932, 0.0, 0.0], [-2.0644, 1.417, 0.3506]], "atoms_A": [["Cu", 6.199, 4.551, 5.931]]}, "atoms_between_A": [["Cu", 2.07, 3.741, 3.129], ["Cu", 6.199, 5.156, 3.475], ["Cu", 2.068, 1.313, 3.826], ["Cu", 6.199, 2.73, 4.183], ["Cu", 4.131, 4.149, 4.53], ["Cu", 6.196, 0.301, 4.888], ["Cu", 4.134, 1.72, 5.219], ["Cu", 2.065, 3.134, 5.589], ["Cu", 6.194, 4.549, 5.933], ["Cu", 2.067, 0.709, 6.281], ["Cu", 6.201, 2.121, 6.648], ["Cu", 4.122, 3.539, 6.98], ["Cu", 2.056, 4.956, 7.355], ["Cu", 4.143, 1.12, 7.656], ["Cu", 2.067, 2.525, 8.06], ["Cu", 6.177, 3.93, 8.389], ["Cu", 2.05, 0.104, 8.716], ["Cu", 6.235, 1.51, 9.162], ["Cu", 4.125, 2.922, 9.439], ["Cu", 1.998, 4.338, 9.817], ["Cu", 4.138, 0.554, 10.032], ["Cu", 2.129, 1.919, 10.584], ["Cu", 6.124, 3.314, 10.87], ["Cu", 4.023, 4.73, 11.07], ["Cu", 3.964, 0.042, 12.272], ["Cu", 1.933, 3.738, 12.272], ["Mg", 6.354, 1.076, 12.273], ["Cu", 4.072, 2.488, 12.274], ["Cu", 4.023, 4.731, 13.475], ["Cu", 6.124, 3.315, 13.675], ["Cu", 2.128, 1.921, 13.962], ["Cu", 4.138, 0.557, 14.512], ["Cu", 1.998, 4.341, 14.728], ["Cu", 4.125, 2.924, 15.107], ["Cu", 6.234, 1.512, 15.384], ["Cu", 2.05, 0.106, 15.829], ["Cu", 6.177, 3.933, 16.156], ["Cu", 2.066, 2.528, 16.485], ["Cu", 4.143, 1.123, 16.889], ["Cu", 2.056, 4.959, 17.19], ["Cu", 4.122, 3.542, 17.565], ["Cu", 6.201, 2.124, 17.898], ["Cu", 2.067, 0.712, 18.264], ["Cu", 6.194, 4.552, 18.612], ["Cu", 2.065, 3.137, 18.956], ["Cu", 4.134, 1.723, 19.326], ["Cu", 6.196, 0.304, 19.657], ["Cu", 4.132, 4.152, 20.015], ["Cu", 6.199, 2.733, 20.362], ["Cu", 2.068, 1.316, 20.719], ["Cu", 6.199, 5.16, 21.07], ["Cu", 2.07, 3.745, 21.416]], "upper_crystal": {"fills_the_heights_above_A": 21.594, "vectors_A": [[-2.0644, -5.2632, 0.0], [6.1932, 0.0, 0.0], [2.0644, -1.417, 0.3506]], "atoms_A": [["Cu", 6.199, 4.555, 18.614]]}}, "run_times": ["r²SCAN relaxation between two leads, in our DFT code (92 atoms): 11 s on one H200.", "r²SCAN relaxation of a bicrystal and its third vector, in our DFT code (204 atoms): 184 s on 32 vCPUs (Intel Xeon).", "r²SCAN relaxation of a bicrystal and its third vector, in our DFT code (204 atoms): 11 s on one H100.", "r²SCAN relaxation between two leads, in our DFT code, 2 runs (92 to 276 atoms): 92 to 597 s each on 32 vCPUs (AMD EPYC, Intel Xeon).", "r²SCAN transmission in our DFT code (414 atoms): 701 s on one H100.", "PBEsol transmission in our DFT code (414 atoms): 768 s on one H100.", "LAK transmission in our DFT code (414 atoms): 903 s on one H100.", "r²SCAN transmission in our DFT code, 2 runs (138 atoms): 1,329 to 2,221 s each on 32 vCPUs (AMD EPYC, Intel Xeon).", "PBEsol transmission in our DFT code, 2 runs (138 atoms): 1,361 to 3,366 s each on 32 vCPUs (AMD EPYC, Intel Xeon).", "LAK transmission in our DFT code, 2 runs (138 atoms): 2,374 to 3,911 s each on 32 vCPUs (AMD EPYC, Intel Xeon).", "r²SCAN relaxation of a bicrystal and its third vector, in our DFT code, 2 runs (68 atoms): 113 to 138 s each on 16 vCPUs (Intel Xeon)."]}